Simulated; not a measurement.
{"formula": "Ba2Pt6AlGe", "space_group": "C2/m", "property": "optical response and colour of a metal", "method": {"name": "r²SCAN", "program": "dft", "known_error": "In our tests on 21 metals, its reflectance near 633 nm missed the measured one by 4 percentage points in the median, but by 19 to 28 in copper, TiN and AuAl₂, and in an earlier test by 38 in VN."}, "notes": ["The spectrum is that of independent particles, without local fields or spin–orbit coupling. The free electrons' damping isn't calculated, but taken as 0.1 eV. The transitions between bands are smeared by 0.1 eV, and their lifetimes, which would smooth peaks and dips, are left out.", "A reflectance is a flat surface's at normal incidence, and the colour is that of its mirror reflection in daylight. They and ε are means over polarisations. The film is free-standing and has that mean ε, and the sunlight is AM1.5G. The sphere is far smaller than the wavelength, and a value for a range is a mean over photon energy. The dip is the lowest clear local minimum from 390 to 750 nm, and its place is only rough.", "The lowest plasmon is taken as the first energy at which ε₁ rises through zero with an ε₂ under 2, or under 5 if that zero is sharp. The strongest peak of energy loss can lie far higher. Over 8 eV ε₁ often grazes zero, so the plasmon can be many eV wide, and another zero could have counted. Its energy hasn't been tested against measurement."], "structure": {"cell": {"a": 12.425, "b": 5.658, "c": 8.224, "beta": 130.73}, "sites": [["Ba", "4i", 0.2536, 0, 0.8157], ["Pt", "4i", 0.2478, 0, 0.3674], ["Pt", "8j", 0.0337, 0.2455, 0.2884], ["Al", "2a", 0, 0, 0], ["Ge", "2d", 0, 0.5, 0.5]], "relaxed_in": "r²SCAN", "starting_structure": "a calculated one from the Alexandria database"}, "values": {"unscreened_plasma_energy_of_free_electrons_eV": 2.89, "least_unscreened_plasma_energy_over_polarisations_eV": 2.06, "polarisation_of_plasmon_and_onset": "in the direction in which the crystal conducts best", "lowest_plasmon_eV": 11.55, "interband_onset_eV": null, "reflectance_percent": {"450 nm": 54, "550 nm": 51, "633 nm": 51, "650 nm": 50}, "permittivity_at_633_nm": {"ε1": 4.5, "ε2": 20}, "dip_in_reflectance": {"wavelength_nm": 700, "reflectance_percent": 49}, "interband_ε2": {"0.5 eV": 48, "0.75 eV": 28, "1 eV": 21, "1.25 eV": 20, "1.5 eV": 20, "2 eV": 20, "3 eV": 13, "5 eV": 5.1}, "colour_CIELAB": {"L*": 77, "a*": 0, "b*": -2, "C*": 2}, "sunlight_absorbed_by_an_opaque_piece_percent": 47, "daylight_through_a_10_nm_film_percent": 23, "width_of_hyperbolic_range_eV": 0.0, "absorption_of_a_small_sphere_in_water_um2_per_um3": {"400 to 700 nm": 14, "700 to 1350 nm": 5.6}, "mean_interband_ε2_from_800_to_2500_nm": 26}, "ground_state": {"method": "r²SCAN", "program": "dft", "energy_above_hull_meV_per_atom": 67, "magnetic_order": "none"}, "notes_on_the_results": {"notes": ["The free electrons' plasma energy is 2.89 eV (3.4 along b, 3.1 at 6° from a and 2.1 nearly perpendicular to the ab plane). The plasmon is given for light polarised in the direction in which the crystal conducts best. That polarisation's ε₁ first rises through zero at 0.89 eV, but with an ε₂ of 26 that is too damped to count as a plasmon. The lowest zero that is sharp, or has little loss, is the plasmon at 11.55 eV.", "For light polarised in the direction in which the crystal conducts best, the ε₂ of the transitions between bands is already over 1 at 0.3 eV, the lowest energy that is looked at, so no onset is given. A clear window, in which it stays under 1 just above the plasmon, is looked for only where the plasmon lies under 5 eV.", "At 633 nm, depending on the polarisation, the reflectance runs from 46 to 53%, a contrast of 6 points by the unrounded values.", "The absorption of a small sphere of it in water has no strong, clear peak between 0.5 and 5 eV, but rises to 73 μm² per μm³ by 5 eV. The sphere's plasmon needs ε₁ near −3.5 and a small ε₂.", "From 4.90 eV to 5.95 eV, ε₁ is negative for one polarisation and positive for another, and that is the widest of several such stretches. But to count as hyperbolic it has to be larger in size than ε₂ in both, and no such range is 0.05 eV wide. Within that stretch it comes nearest at 5.59 eV, where ε is −0.51 + 4.3i along b and 0.51 + 4.3i nearly perpendicular to the bc plane."]}, "run_times": {"this_property": ["r²SCAN single point with independent-particle optics (10 atoms, 288 k-points, 144-point k-mesh for the optics, 176 bands, k·p interpolation between the k-points): 58 s on 16 vCPUs (AMD EPYC)."]}}